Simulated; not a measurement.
{"formula": "Tl2UGeS4", "space_group": "P2/m", "property": "magnetic ordering temperature, exchange couplings and magnons", "method": {"name": "r²SCAN+rVV10 fit to collinear orders' energies, with a classical Monte Carlo", "program": "The DFT code and UppASD 6.0.2", "known_error": "Our tests had too few crystals with such spins to give its error."}, "notes": ["These values belong to the calculated collinear order, which may well not be the real one, and another order would have others.", "The couplings are from the energies of collinear orders, with the relaxed crystal held. 16 runs were made, in cells of up to 32 atoms. The k-meshes have 24 to 48 points.", "The Curie–Weiss temperature is much rougher than an ordering temperature, and can have the wrong sign where couplings compete.", "With the same couplings, quantum spins S would have mean-field and Curie–Weiss temperatures (S + 1)/S times as large as these classical ones.", "The remaining notes are on the crystal's structure and ground state.", "A partly filled 5f shell has several states in r²SCAN, and a calculation can end in one that is up to 0.1 eV per atom above the lowest, with another gap and another ranking of the magnetic orders.", "The ground state's moments on uranium are the spins alone, without the orbital moments that spin–orbit coupling brings. The real moments on uranium, and their order, may be quite different, or they may vanish.", "r²SCAN puts the filled 5f levels of uranium too high and the empty ones too low, so the real gap may be much wider than r²SCAN's. The ground state leaves out spin–orbit coupling, which may narrow or close its gap.", "r²SCAN+rVV10 can choose the wrong magnetic order, or give one to a crystal that really has none."], "caution": "Some of these results are doubtful; see the notes after them.", "values": {"neel_temperature_K": null}, "structure": {"cell": {"a": 6.888, "b": 4.029, "c": 7.647, "beta": 107.22}, "sites": [["Tl", "1a", 0, 0, 0], ["Tl", "1e", 0.5, 0.5, 0], ["U", "1f", 0, 0.5, 0.5], ["Ge", "1g", 0.5, 0, 0.5], ["S", "2m", 0.2327, 0, 0.6979], ["S", "2n", 0.2617, 0.5, 0.3053]], "relaxed_in": "r²SCAN+rVV10", "starting_structure": "a calculated one from the Alexandria database"}, "ground_state": {"method": "r²SCAN+rVV10", "program": "dft", "energy_above_hull_meV_per_atom": 58, "magnetic_order": "antiferromagnetic", "kind_of_order_is_decided_in_this_method": false}, "notes_on_the_results": {"notes": ["Because of the f moments of U, none of the figures below is given as a value.", "They are fitted to E = −Σ J e·e over pairs of unit vectors, so a positive J favours parallel spins. There are 5 couplings, out to 8.1 Å, which take in those of longer bonds. Of the couplings, 3 are too small to tell from none, and taken as none. The fit misses the energies by 0.19 meV per spin, where those energies span 17 meV per spin. So large a misfit could hide weak couplings that matter, so the results are rough. The spins are U 2.0 μB, by the orders' net moments. Spin–orbit coupling is left out, and the functional describes the f moments of U badly, so what follows may be far from the truth.", "The chief couplings in meV, each with the first atom's number of such neighbours and how their spins lie: U–U +8.1 (2 at 4.03 Å, parallel), −0.14 (4 at 7.98 Å, opposed).", "All of one atom's couplings add up to: U +16.8 meV. In such a sum each counts as positive where it favours this order. In the model, parallel spins lie 0.58 meV per spin above this order, with the structure held.", "In the model this order is stable against every small turn, so no spiral, canting or other order lies lower.", "In a classical Monte Carlo (UppASD) it orders at 11 K, against 65 K in mean field. In one direction its order has next to no stiffness, since its layers or chains are hardly coupled or since couplings cancel, and a lone layer or chain of such spins never quite orders. So the Monte Carlo's figure is only an estimate: the temperature at which the order spreads across the finite sample that was simulated, or across one of its layers. Whether and where the real crystal orders would depend on its anisotropy and on quantum fluctuations, which are left out. The Curie–Weiss temperature is +61 K for these classical spins.", "Magnons, by UppASD's linear spin-wave theory without anisotropy: their band is 33 meV wide, and long waves travel at 1.9 km/s in the fastest direction. The long waves' speed in the slowest direction couldn't be settled.", "The remaining notes are on the crystal's structure and ground state.", "The magnetic order is undecided, since the lowest states are too close to rank with confidence.", "The gap depends on the order: in r²SCAN+rVV10 and on the same k-points, another state, with a net moment of 2.0 μB per formula unit, has a gap that is 0.06 eV narrower."]}, "run_times": {"this_property": ["r²SCAN+rVV10 single point, 16 runs (spin-polarised): from 7 s (16 atoms, 48 k-points) to 43 s (32 atoms, 24 k-points) on 16 vCPUs, summing to 4.8 min.", "UppASD, classical Heisenberg Monte Carlo temperature scan with the model's ground state and spin waves (2 spins and 6 couplings per cell, supercells of some thousands of spins): 31 s on 16 vCPUs (AMD EPYC).", "Together these used 86 vCPU-minutes."]}}